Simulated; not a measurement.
{"formula": "CoSbS", "space_group": "Pbca", "property": "electronic permittivity and Born charges", "method": {"name": "HSE06 perturbation theory, with the ions held, on the structure from r²SCAN", "program": "dft", "known_error": "In our tests of HSE06 on 19 crystals without moments, the electronic permittivity was typically 2% from the measured one, and at worst 35% too low."}, "notes": ["The indices and the reflectance, at normal incidence, hold well below the gap and above the vibrations, and the polarisability is by Clausius and Mossotti's relation. A single permittivity is a mean over directions, and the single index and the reflectance follow from the mean electronic permittivity. The principal indices are listed lowest first, and the birefringence is their spread.", "Tensors have x along a and y in the plane of a and b, and a Born tensor is that of the atom at its site's listed position, with a row for each direction of the field.", "The structure's stability wasn't tested in HSE06.", "The values leave out spin–orbit coupling."], "caution": "Some of these results are doubtful; see the notes after them.", "structure": {"cell": {"a": 5.822, "b": 5.947, "c": 11.643}, "sites": [["Co", "8c", 0.0138, 0.166, 0.1155], ["Sb", "8c", 0.1195, 0.0499, 0.3201], ["S", "8c", 0.1319, 0.6883, 0.5652]], "relaxed_in": "r²SCAN", "starting_structure": "a measured one from the Crystallography Open Database"}, "values": {"electronic_permittivity": 16.1, "refractive_index": 4.01, "principal_refractive_indices": [3.96, 4.025, 4.042], "birefringence": 0.082, "reflectance_below_the_gap": 0.361, "electronic_polarisability_Å3_per_formula_unit": 10.0, "electronic_permittivity_tensor": [[16.3, 0, 0], [0, 16.2, 0], [0, 0, 15.7]], "born_charges_e": [{"site": "Co", "mean": -2.29, "tensor": [[-2.53, -0.19, 0.05], [-0.36, -2.18, -0.23], [-0.15, -0.06, -2.16]]}, {"site": "Sb", "mean": 2.71, "tensor": [[2.89, -0.75, 0.05], [-0.3, 2.95, 0.4], [-0.45, 0.6, 2.28]]}, {"site": "S", "mean": -0.41, "tensor": [[-0.36, -0.27, -0.54], [-0.42, -0.77, -0.23], [-0.02, -0.32, -0.11]]}]}, "ground_state": {"method": "r²SCAN", "program": "dft", "energy_above_hull_meV_per_atom": 0, "magnetic_order": "none"}, "notes_on_the_results": {"notes": ["Those differ slightly, which adds to the error of any difference between the runs, and can by itself fail a check.", "The field's first k-mesh was too coarse, so HSE06's response is from a finer one.", "Where the gap without exact exchange is narrow or closed, as it is here, HSE06's electronic permittivity can be far off.", "The remaining notes are on the crystal's structure and ground state.", "Without spin–orbit coupling, a narrow gap in r²SCAN of a compound of Sb, Te, Hg or Tl can be too wide as well as too narrow."]}, "run_times": {"this_property": ["HSE06 single point (24 atoms, 24 k-points): 45 s on 16 vCPUs (Intel Xeon).", "HSE06 DFPT permittivity and Born charges with their ground state (24 atoms, 24 k-points): 38 min on 32 vCPUs (AMD EPYC).", "r²SCAN DFPT permittivity and Born charges with their ground state (24 atoms, 24 k-points): 8.6 min on 16 vCPUs (Intel Xeon).", "r²SCAN DFPT permittivity and Born charges with their ground state (24 atoms, 100 k-points, further k-points of its own for the field's response): 2.0 min on 16 vCPUs (AMD EPYC).", "HSE06 DFPT permittivity and Born charges with their ground state (24 atoms, 72 k-points, further k-points of its own for the field's response): 11 min on 32 vCPUs (Intel Xeon).", "Together these used 29 vCPU-hours."]}}